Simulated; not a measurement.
{"formula": "Ca3Fe2Ge4", "space_group": "C2/m", "property": "magnetic ground state among collinear orders", "method": {"name": "r²SCAN", "program": "dft", "known_error": "On metals of V to Ni other than oxides and halides in our tests, it told rightly whether a magnet has a net moment or is an antiferromagnet in 82 of 96, made strong magnets' net moments 14% too large on average, and gave moments to 13 of 22 that have no magnetic order. Its competing phases and elements may have used any of our builds. Put on one zero, their energies agreed within 0.13 meV per atom in nine of ten, but about one magnetic run in fifty ended in another state."}, "notes": ["The moments are spins alone, and a site's is that within a sphere whose radius is about 0.4 of its atom's shortest bond.", "r²SCAN puts the magnetic metals Cr, Fe and Co too low in energy beside many of their compounds, so one that has been made can seem unstable, most of all where that element is among its competing phases.", "Plain r²SCAN's moments in the antiferromagnetic metals that we tested were about right where the measured ones are large, but 1 to 2 μB too high where those are about 2 μB or less. Plain r²SCAN also gives moments, small or large, to many metals that have no magnetic order."], "caution": "Some of these results are doubtful; see the notes after them.", "structure": {"cell": {"a": 11.166, "b": 4.228, "c": 8.23, "beta": 107.17}, "sites": [["Ca", "2a", 0, 0, 0], ["Ca", "4i", 0.3887, 0, 0.3085], ["Fe", "4i", 0.3055, 0, 0.6352], ["Ge", "4i", 0.1081, 0, 0.4045], ["Ge", "4i", 0.2824, 0, 0.9237]], "relaxed_in": "r²SCAN", "starting_structure": "a calculated one from the Alexandria database"}, "values": {"magnetic_order": "antiferromagnetic", "kind_of_order_is_decided_in_this_method": true, "net_moment_μB_per_formula_unit": 0.0, "site_moments_μB": {"Fe": [2.68, -2.68]}, "list_of_orders": [{"order": "the ground state's order (spins opposed in all of the Fe–Fe pairs at 3.06 Å, all at 5.43 Å and all at 6.29 Å)", "energy_meV_per_magnetic_atom": -191}, {"order": "spins opposed in all of the Fe–Fe pairs at 3.06 Å, all at 5.43 Å and none at 6.29 Å", "energy_meV_per_magnetic_atom": -149}, {"order": "spins opposed in all of the Fe–Fe pairs at 3.06 Å, none at 5.43 Å and none at 6.29 Å", "energy_meV_per_magnetic_atom": -140}, {"order": "spins opposed in half of the Fe–Fe pairs at 3.06 Å, all at 5.43 Å and none at 6.29 Å", "energy_meV_per_magnetic_atom": -110}, {"order": "parallel spins", "energy_meV_per_magnetic_atom": 0}]}, "ground_state": {"method": "r²SCAN", "program": "dft", "energy_above_hull_meV_per_atom": 81}, "notes_on_the_results": {"notes": ["By their coarse meshes of k-points, the list's energies can be several meV off.", "Spins are opposed in all of the Fe–Fe pairs at 3.06 Å and in none at 4.23 Å. The spins form alternating (001) layers, 2.1 to 5.7 Å apart.", "This is the lowest state found from 20 collinear starts. The list's distances and energies, per Fe, are from rougher runs with fewer k-points, on one structure close to the final one. With the two compared states relaxed and with the full k-points, this state lies 101 meV per Fe below parallel spins. The list leaves out further states, from −16.5 up."]}}